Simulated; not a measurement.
{"formula": "La2N2Se", "space_group": "C2/c", "property": "band gap under pressure", "method": {"name": "r²SCAN, from cells of slightly less and more volume with the shape and atoms relaxed, at 0 K", "program": "dft", "known_error": "In our tests of r²SCAN on nine mostly stiff crystals without moments, the gap's dE/d ln V was on average 1.0 eV from the measured one and its dE/dP 7 meV per GPa, though a soft crystal's error per GPa can be many times that."}, "caution": "Some of these results are doubtful; see the notes after them.", "structure": {"cell": {"a": 14.236, "b": 4.257, "c": 6.76, "beta": 100.94}, "sites": [["La", "8f", 0.1474, 0.2162, 0.148], ["N", "8f", 0.2226, 0.3677, 0.5305], ["Se", "4e", 0, 0.7237, 0.25]], "relaxed_in": "r²SCAN", "starting_structure": "a calculated one from the Alexandria database"}, "values": {"gap_slope_with_pressure_meV_per_GPa": -2.6, "gap_slope_with_log_volume_eV": 0.22, "least_direct_gap_slope_with_log_volume_eV": -0.19, "hydrostatic_bulk_modulus_GPa": 83.2}, "ground_state": {"method": "r²SCAN", "program": "dft", "energy_above_hull_meV_per_atom": 0, "band_gap_eV": 0.86, "magnetic_order": "none"}, "notes_on_the_results": {"notes": ["With 2% less and more volume (steps of 0.02 in ln V), and the shape and atoms relaxed, the pressure changes by +1.75 and −1.58 GPa, which is a bulk modulus of 83.2 GPa. Each 1% of volume changes a by 0.28%, b by 0.39% and c by 0.35%, and the angles too.", "The r²SCAN gap changes by −4 meV when squeezed and by +5 meV when stretched, so dE/d ln V is 0.22 eV and dE/dP is −2.6 meV per GPa.", "The least direct gap changes by +6 meV when squeezed and by −2 meV when stretched, so its dE/d ln V is −0.19 eV and its dE/dP is 2.3 meV per GPa. The two sides differ, so that slope is rough.", "A slope of under 1 eV in the volume is within the method's error, so even its sign is unsure.", "The remaining notes are on the crystal's structure and ground state.", "At its size, the gap in r²SCAN is typically 20 to 40% too narrow, by our tests, and can be under half the real one."]}, "run_times": {"this_property": ["r²SCAN relaxation in a fixed cell, 9 runs (10 atoms, 200 k-points): from 9 s (1 step) to 24 s (5 steps) on 16 vCPUs (AMD EPYC), summing to 2.4 min.", "r²SCAN single point with band energies, 2 runs (10 atoms, 135 k-points, bands at 65 k-points): 36 to 37 s each on 4 vCPUs (AMD EPYC).", "r²SCAN single point with band energies (10 atoms, 135 k-points, bands at 65 k-points): 9 s on 16 vCPUs (AMD EPYC).", "Together these used 46 vCPU-minutes."]}}